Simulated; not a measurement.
{"formula": "IrGa2", "space_group": "Pnma", "property": "optical response and colour of a metal", "method": {"name": "r²SCAN", "program": "dft", "known_error": "In our tests on 21 metals, its reflectance near 633 nm missed the measured one by 4 percentage points in the median, but by 19 to 28 in copper, TiN and AuAl₂, and in an earlier test by 38 in VN."}, "notes": ["The spectrum is that of independent particles, without local fields or spin–orbit coupling. The free electrons' damping isn't calculated, but taken as 0.1 eV. The transitions between bands are smeared by 0.1 eV, and their lifetimes, which would smooth peaks and dips, are left out.", "A reflectance is a flat surface's at normal incidence, and the colour is that of its mirror reflection in daylight. They and ε are means over polarisations. The film is free-standing and has that mean ε, and the sunlight is AM1.5G. The sphere is far smaller than the wavelength, and a value for a range is a mean over photon energy.", "The lowest plasmon is taken as the first energy at which ε₁ rises through zero with an ε₂ under 2, or under 5 if that zero is sharp. The strongest peak of energy loss can lie far higher. Over 8 eV ε₁ often grazes zero, so the plasmon can be many eV wide, and another zero could have counted. Its energy hasn't been tested against measurement."], "values": {"unscreened_plasma_energy_of_free_electrons_eV": 4.67, "least_unscreened_plasma_energy_over_polarisations_eV": 3.16, "polarisation_of_plasmon_and_onset": "along b", "lowest_plasmon_eV": 17.71, "interband_onset_eV": null, "reflectance_percent": {"450 nm": 46, "550 nm": 45, "633 nm": 45, "650 nm": 45}, "permittivity_at_633_nm": {"ε1": 14, "ε2": 14}, "interband_ε2": {"0.5 eV": 6.2, "0.75 eV": 5.9, "1 eV": 8.2, "1.25 eV": 9.3, "1.5 eV": 8.8, "2 eV": 14, "3 eV": 19, "5 eV": 14}, "colour_CIELAB": {"L*": 73, "a*": 2, "b*": -1, "C*": 2}, "sunlight_absorbed_by_an_opaque_piece_percent": 52, "daylight_through_a_10_nm_film_percent": 27, "width_of_hyperbolic_range_eV": 0.28, "absorption_of_a_small_sphere_in_water_um2_per_um3": {"400 to 700 nm": 9.3, "700 to 1350 nm": 5.0}, "mean_interband_ε2_from_800_to_2500_nm": 7.8}, "structure": {"cell": {"a": 5.732, "b": 3.785, "c": 8.303}, "sites": [["Ir", "4c", 0.2421, 0.25, 0.169], ["Ga", "4c", 0.3463, 0.25, 0.4671], ["Ga", "4c", 0.4429, 0.25, 0.8505]], "relaxed_in": "r²SCAN", "starting_structure": "a calculated one from the Open Quantum Materials Database"}, "ground_state": {"method": "r²SCAN", "program": "dft", "energy_above_hull_meV_per_atom": 22, "magnetic_order": "none"}, "notes_on_the_results": {"notes": ["The free electrons' plasma energy is 4.67 eV (3.2 along a, 6.6 along b and 3.4 along c). The plasmon is given for light polarised along b, where the crystal conducts best. That polarisation's ε₁ first rises through zero at 1.70 eV, but with an ε₂ of 12 that is too damped to count as a plasmon. The lowest zero that is sharp, or has little loss, is the plasmon at 17.71 eV.", "Up to 8 eV, the mean ε₂ of the transitions between bands has a local peak of 19 at 2.9 eV. For light polarised along b, the ε₂ of the transitions between bands is already over 1 at 0.3 eV, the lowest energy that is looked at, so no onset is given. A clear window, in which it stays under 1 just above the plasmon, is looked for only where the plasmon lies under 5 eV.", "At 633 nm, depending on the polarisation, it reflects 50% along a, 43% along b and 43% along c, a contrast of 7 points.", "Between 0.5 and 5 eV, a small sphere of it in water absorbs with its most prominent peak at 0.70 eV, where its cross-section for each volume is 4.8 μm² per μm³ and ε is −3.1 + 8.5i for the polarisation that absorbs most. By 5 eV that cross-section has risen further, to 35. The sphere's plasmon needs ε₁ near −3.5 and a small ε₂.", "From 0.82 eV to 1.10 eV the crystal is hyperbolic: ε₁ is negative for one polarisation and positive for another, and in both larger in size than ε₂. The loss matters least at 0.99 eV, where ε is 13 + 8.0i along a, −22 + 14i along b and 9.5 + 8.9i along c. Its lower end is set by the positive ε₁, and just beyond it ε is 8.2 + 8.5i along a. Its upper end is set by the negative ε₁, and just beyond it ε is −14 + 15i along b.", "The remaining notes are on the crystal's structure and ground state.", "The crystal lies 22 meV per atom above another structure of this formula, a measured one (COD 1535434) in space group Cmcm."]}, "run_times": {"this_property": ["r²SCAN single point with independent-particle optics (12 atoms, 324 k-points, 162-point k-mesh for the optics, 164 bands, k·p interpolation between the k-points): 4.4 min on 4 vCPUs (Intel Xeon)."]}}